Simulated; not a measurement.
{"formula": "PdScF6", "space_group": "P-1", "property": "a calculation that gave no result", "of": {"calculation": "magnetocrystalline anisotropy", "settings": {"functional": "r2SCAN", "self-consistent": false}}, "method": {"name": "magnetocrystalline anisotropy, for the crystal as relaxed in r²SCAN", "program": "dft"}, "notes": ["The remaining notes are on the crystal's structure and ground state.", "r²SCAN can choose the wrong magnetic order, or give one to a crystal that really has none."], "caution": "The crystal's structure or ground state is in some doubt; see the notes after the results.", "structure": {"cell": {"a": 5.105, "b": 5.103, "c": 5.514, "alpha": 62.95, "beta": 89.72, "gamma": 61.48}, "sites": [["Pd", "1a", 0, 0, 0], ["Sc", "1f", 0.5, 0, 0.5], ["F", "2i", 0.1141, 0.1318, 0.2458], ["F", "2i", 0.2401, 0.1431, 0.7519], ["F", "2i", 0.3994, 0.4807, 0.2605]], "relaxed_in": "r²SCAN", "starting_structure": "a calculated one from the Alexandria database"}, "ground_state": {"method": "r²SCAN", "program": "dft", "energy_above_hull_meV_per_atom": 61, "magnetic_order": "antiferromagnetic"}, "notes_on_the_results": {"notes": ["The anisotropy is not settled, since second variation couldn't be solved, and self-consistent runs alone aren't made for an order of so low a symmetry. The finest k-mesh has 60 points, with a smearing of 0.05 eV.", "The remaining notes are on the crystal's structure and ground state.", "Without a U, the gap in r²SCAN of a compound with moments on an open d shell can be several times too narrow."]}, "run_times": {"this_calculation": ["r²SCAN single point with force-theorem magnetic anisotropy, stopped by an error (16 atoms, 60 k-points, spin-polarised): 23 s on 16 vCPUs (AMD EPYC).", "r²SCAN single point (16 atoms, 60 k-points, spin-polarised): 11 s on 16 vCPUs (AMD EPYC).", "pymatgen, Ewald sums of magnetic dipoles: 1 s on 4 vCPUs (AMD EPYC).", "Together these used 9.1 vCPU-minutes."]}}